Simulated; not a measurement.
{"formula": "Ba3GeO", "space_group": "I4/mcm", "property": "dielectric response", "method": {"name": "r²SCAN perturbation theory for the field, and r²SCAN+rVV10 finite displacements for the vibrations, at 0 K", "program": "dft", "known_error": "In our tests against measurements, in r²SCAN, electronic permittivities were typically 5% off (81 crystals)."}, "caution": "Some of these results are doubtful; see the notes after them.", "structure": {"cell": {"a": 7.524, "c": 10.747}, "sites": [["Ba", "4a", 0, 0, 0.25], ["Ba", "8h", 0.1987, 0.6987, 0], ["Ge", "4b", 0, 0.5, 0.25], ["O", "4c", 0, 0, 0]], "relaxed_in": "r²SCAN+rVV10", "starting_structure": "a calculated one from the Open Quantum Materials Database"}, "values": {"static_permittivity": null, "electronic_permittivity": null, "ionic_permittivity": null, "refractive_index": null, "principal_refractive_indices": null, "birefringence": null, "reflectance_below_the_gap": null, "electronic_polarisability_Å3_per_formula_unit": null, "static_permittivity_tensor": null, "electronic_permittivity_tensor": null, "born_charges_e": null, "infrared_active_frequencies_cm-1": null, "permittivity_that_each_adds": null, "other_optical_frequencies_cm-1": null, "highest_polar_longitudinal_frequency_cm-1": null}, "ground_state": {"method": "r²SCAN+rVV10", "program": "dft", "energy_above_hull_meV_per_atom": 9, "magnetic_order": "none"}, "notes_on_the_results": {"notes": ["The numbers that follow are only as calculated, and are too unsure to count as results. In r²SCAN+rVV10 the least direct gap is only 0.17 eV, under our limit of 0.3 eV, below which the response to a field may not be converged.", "Electronic permittivity ε∞, with the ions held: 16.74 in the plane of a and b and 23.66 along c, with a mean of 19.04. Well below the gap and above the vibrations, the mean gives a refractive index of 4.364, and the birefringence is 0.773, with the higher index for a field along c. The least direct gap is only 0.17 eV in r²SCAN+rVV10, whose gaps are usually too narrow, so the electronic permittivity and the figures that grow with it may be too large. In our tests r²SCAN's ε∞ was 7% above measurement in GaAs, but 29% in Cu₂O, whose band edge has d states.", "Born charges in e, as means over directions: Ba1 +2.80, Ba2 +2.57 (principal values +2.06, +2.41 and +3.25), Ge −4.93 (principal values −6.06, −4.37 and −4.37), O −3.01.", "The static permittivity is too unsure to count as a result. A vibration at Γ is imaginary, at 26i cm⁻¹, so in r²SCAN+rVV10 the crystal would distort, unless zero-point motion or heat holds it. The ions' response holds only at a minimum. Moving the atoms along the vibration at 26i cm⁻¹ would lower the space group to C2/c or C2/m, or further, depending on how its components are combined. As calculated, the static permittivity would be 49.4 in the plane of a and b and 55.2 along c, with a mean of 51.3.", "Optical vibrations at Γ, without the longitudinal shift, run from 26i to 321 cm⁻¹, and number 27. The lowest optical vibration's kinetic energy is 97% Ba, and the highest one's 100% O. With the field that a long polar wave brings, the polar vibrations reach 300 cm⁻¹ at most, so the highest frequency is still the 321 of one that isn't polar.", "By site, the lowest vibration's kinetic energy is 53% Ba1 and 44% Ba2.", "The remaining notes are on the crystal's structure and ground state.", "The crystal lies 9 meV per atom above another structure of this formula, one from the Materials Project in space group Pnma.", "In r²SCAN+rVV10, a gap as narrow as this crystal's is often half the real one, or less."]}, "run_times": {"this_property": ["r²SCAN+rVV10 finite-difference Γ-point phonons with their ground state (10 atoms, 5×5×5 k-mesh): 61 s on 16 vCPUs (AMD EPYC).", "r²SCAN DFPT permittivity and Born charges with their ground state (10 atoms, 5×5×5 k-mesh, 11×11×11 k-mesh for the density and further k-points of its own for the field's response): 78 s on 16 vCPUs (AMD EPYC).", "Together these used 37 vCPU-minutes."]}}